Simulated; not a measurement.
{"formula": "Sc5MgAl4", "space_group": "P4/mmm", "property": "relaxed structure and formation energy", "method": {"name": "r²SCAN", "program": "dft", "known_error": "On alloys and other crystals with few anions or none in our tests, it missed measured formation enthalpies by 0.05 eV per atom and volumes by 1.5% on average. Its competing phases and elements may have used any of our builds. Put on one zero, their energies agreed within 0.13 meV per atom in nine of ten, but about one magnetic run in fifty ended in another state."}, "notes": ["A learned potential took the relaxation's first steps, and DFT finished it. No distortion of lower symmetry was looked for, except any that an order of spins or orbitals brings, so the crystal may be unstable against one.", "The hull is built from a list of measured and predicted phases of these elements, in the same method. Most of those were relaxed by a learned potential and then loosely by DFT, which in a few left the potential's cell as it was.", "In our tests the cohesive energies of 22 transition metals missed by 0.4 eV per atom on average, and a compound carries its elements' errors in proportion.", "The states at the Fermi level are averaged over about 0.1 eV.", "A label such as Sc1 counts that element's sites, in the structure's order.", "The formation energy is relative to hcp Sc (ferromagnetic in r²SCAN, unlike the real metal; the moments lower that metal by about 40 meV per Sc atom), hcp Mg and fcc Al.", "Our list of phases has no other structure of this formula, so none was compared.", "The relaxed crystal is itself among the listed phases, one from the Materials Project."], "values": {"formation_energy_eV_per_atom": -0.393, "energy_above_hull_meV_per_atom": 20, "cohesive_energy_eV_per_atom": 4.01, "band_gap_eV": 0.0, "states_at_fermi_level_per_eV_per_atom": 0.48, "unenhanced_sommerfeld_coefficient_mJ_per_K2_per_mol_of_atoms": 1.13, "density_g_per_cm3": 2.98, "volume_Å3_per_atom": 19.91, "magnetic_order": "none", "dimensions_of_bonding": 3, "is_polar": false, "nearest_neighbours_Å": {"Sc–Al": 2.92, "Sc–Mg": 3.07}, "neighbours": {"Sc1": "8 Al at 2.92 Å and 6 Sc (2 at 3.31 and 4 at 3.41 Å)", "Sc2": "8 Al (4 at 2.93 and 4 at 2.95 Å) and 6 Sc (1 at 3.31, 1 at 3.35 and 4 at 3.41 Å)", "Sc3": "4 Al at 2.93 Å, 4 Mg at 3.07 Å and 5 Sc (1 at 3.35 and 4 at 3.41 Å)", "Mg": "8 Sc at 3.07 Å and 4 Mg at 3.41 Å", "Al1": "8 Sc (4 at 2.92 and 4 at 2.93 Å) and 6 Al (1 at 3.31, 1 at 3.35 and 4 at 3.41 Å)", "Al2": "8 Sc (4 at 2.93 and 4 at 2.95 Å)"}, "shortest_distances_of_other_pairs_Å": {"Mg–Al": 3.55}, "lowest_mixture_of_other_formulas": [{"formula": "Sc6MgAl5", "space_group": "Cmmm", "share_of_atoms": 0.8, "formation_energy_eV_per_atom": -0.424, "structure_is_from": "Alexandria"}, {"formula": "Sc3MgAl2", "space_group": "P-3m1", "share_of_atoms": 0.2, "formation_energy_eV_per_atom": -0.37, "structure_is_from": "our own calculations"}], "energy_above_that_mixture_meV_per_atom": 20}, "structure": {"cell": {"a": 3.41, "c": 17.123}, "sites": [["Sc", "1a", 0, 0, 0], ["Sc", "2g", 0, 0, 0.1935], ["Sc", "2g", 0, 0, 0.3893], ["Mg", "1d", 0.5, 0.5, 0.5], ["Al", "2h", 0.5, 0.5, 0.0966], ["Al", "2h", 0.5, 0.5, 0.2925]], "relaxed_in": "r²SCAN", "before_relaxation": {"source": "a calculated one from the Materials Project", "space_group": "P4/mmm", "cell": {"a": 3.354, "c": 17.662}, "sites": [["Sc", "1a", 0, 0, 0], ["Sc", "2g", 0, 0, 0.1959], ["Sc", "2g", 0, 0, 0.3913], ["Mg", "1d", 0.5, 0.5, 0.5], ["Al", "2h", 0.5, 0.5, 0.0985], ["Al", "2h", 0.5, 0.5, 0.2962]]}}, "notes_on_the_results": {"notes": ["No lower state came from starting with parallel or opposed spins."]}, "run_times": {"relaxation_and_ground_state": ["The learned potential PET-MAD, first guess at the structure, which DFT may not use (10 atoms): 16 s on 4 vCPUs (Intel Xeon).", "r²SCAN single point, 13 runs: from 7 s (10 atoms, 162 k-points, spin-polarised, light settings) to 2.1 min (20 atoms, 100 k-points, spin-polarised, light settings) on 4 vCPUs, summing to 6.0 min.", "r²SCAN relaxation (10 atoms, 256 k-points, 4 steps): 15 s on 4 vCPUs (Intel Xeon Platinum 8488C).", "r²SCAN single point with band energies (10 atoms, 256 k-points, bands at 126 k-points): 30 s on 4 vCPUs (Intel Xeon Platinum 8124M).", "Together these used 28 vCPU-minutes."]}}